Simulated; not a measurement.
{"formula": "Mn5Co", "space_group": "Cmmm", "property": "magnetic ground state among collinear orders", "method": {"name": "r²SCAN", "program": "dft", "known_error": "On metals of V to Ni other than oxides and halides in our tests, it told rightly whether a magnet has a net moment or is an antiferromagnet in 82 of 96, made strong magnets' net moments 14% too large on average, and gave moments to 13 of 22 that have no magnetic order. Its competing phases and elements may have used one too. Put on one zero, their energies agreed within 0.13 meV per atom in nine of ten, but about one magnetic run in fifty ended in another state."}, "notes": ["The moments are spins alone, and a site's is that within a sphere whose radius is about 0.4 of its atom's shortest bond.", "A label such as Mn1 counts that element's sites, in the structure's order.", "r²SCAN puts the magnetic metals Cr, Fe and Co too low in energy beside many of their compounds, so one that has been made can seem unstable, most of all where that element is among its competing phases.", "r²SCAN can give a metal moments that are too large, or that the real one lacks, and can choose the wrong order.", "r²SCAN's large moments on Mn made several metals' volumes over 5% too large in our tests."], "caution": "Some of these results are doubtful; see the notes after them.", "structure": {"cell": {"a": 4.245, "b": 9.043, "c": 4.244}, "sites": [["Mn", "2a", 0, 0, 0], ["Mn", "4i", 0, 0.3375, 0], ["Mn", "4j", 0, 0.1666, 0.5], ["Co", "2c", 0.5, 0, 0.5]], "relaxed_in": "r²SCAN", "starting_structure": "a calculated one from the Alexandria database"}, "values": {"magnetic_order": "antiferromagnetic", "kind_of_order_is_decided_in_this_method": true, "net_moment_μB_per_formula_unit": 0.0, "site_moments_μB": {"Mn1": [3.55, -3.55], "Mn2": [3.62, -3.62], "Mn3": [3.61, -3.61], "Co": [1.78, -1.78]}, "list_of_orders": [{"order": "the ground state's order (spins opposed in none of the Co–Mn2 pairs at 2.58 Å, all of the Mn1–Mn2 pairs at 2.58 Å, all of the Mn1–Mn3 pairs at 2.60 Å and all of the Mn3–Mn3 pairs at 2.60 Å)", "energy_meV_per_magnetic_atom": -258}, {"order": "spins opposed in half of the Co–Mn2 pairs at 2.58 Å, half of the Mn1–Mn2 pairs at 2.58 Å, half of the Mn1–Mn3 pairs at 2.60 Å and all of the Mn3–Mn3 pairs at 2.60 Å", "energy_meV_per_magnetic_atom": -165}, {"order": "spins opposed in none of the Co–Mn2 pairs at 2.58 Å, all of the Mn1–Mn2 pairs at 2.58 Å, all of the Mn1–Mn3 pairs at 2.60 Å and none of the Mn3–Mn3 pairs at 2.60 Å", "energy_meV_per_magnetic_atom": -126}, {"order": "spins opposed in all of the Co–Mn2 pairs at 2.58 Å, all of the Mn1–Mn2 pairs at 2.58 Å, none of the Mn1–Mn3 pairs at 2.60 Å and none of the Mn3–Mn3 pairs at 2.60 Å (1.3 μB on Co)", "energy_meV_per_magnetic_atom": -79}, {"order": "parallel spins", "energy_meV_per_magnetic_atom": 0}]}, "ground_state": {"method": "r²SCAN", "program": "dft", "energy_above_hull_meV_per_atom": 52}, "notes_on_the_results": {"notes": ["By their coarse meshes of k-points, the list's energies can be several meV off.", "The crystal's relaxation moved far from the starting structure.", "Spins are opposed in all of the Mn1–Mn2 pairs at 2.58 Å and in none of the Co–Mn3 pairs at 2.60 Å.", "This is the lowest state found from 53 collinear starts. The list's distances and energies, per Mn or Co atom, are from rougher runs with fewer k-points, on one structure close to the final one. With the two compared states relaxed and with the full k-points, this state lies 96 meV per Mn or Co atom below the state that parallel spins led to. Some spins of a parallel start turned over by themselves, so there is no relaxed parallel state to compare with. The list leaves out further states, from −48 up."]}}